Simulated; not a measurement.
{"formula": "C12H4F4I2N2", "space_group": "P-1", "property": "electric field gradients and quadrupole couplings", "method": {"name": "r²SCAN+rVV10", "program": "dft", "known_error": "In our tests on 74 crystals, 83 quadrupole couplings of various elements lay typically 10% from the measured ones, and within 25% four times in five, though small ones can be far off."}, "notes": ["The gradients are for atoms at rest. Vzz is the tensor's principal value of largest size. A coupling is the size of eQVzz/h, for the isotope's tabulated quadrupole moment Q (Stone, IAEA, INDC(NDS)-0833, 2021). A site's number counts its element's sites in the structure's order.", "Spin–orbit coupling is left out, which can move the gradients at and beside I. In our tests it moved some heavy elements' by next to nothing, and Bi's in Bi₂Se₃ by over half.", "Our tests had no ²H, and no ¹⁴N in a molecule. Where water or a CH₃, NH₃ or NH₄ group turns, a measured coupling is an average, and can be far smaller.", "The remaining notes are on the crystal's structure and ground state.", "In a crystal of molecules, the gap in r²SCAN+rVV10 was typically 35 to 45% narrower than by G₀W₀ in our tests."], "caution": "Some of these results are doubtful; see the notes after them.", "structure": {"cell": {"a": 4.268, "b": 6.094, "c": 25.533, "alpha": 87.23, "beta": 87.86, "gamma": 81.15}, "sites": [["C", "2i", 0.0069, 0.1337, 0.1818], ["C", "2i", 0.0279, 0.8687, 0.249], ["C", "2i", 0.0613, 0.0659, 0.4487], ["C", "2i", 0.0933, 0.1172, 0.5416], ["C", "2i", 0.1544, 0.1805, 0.4896], ["C", "2i", 0.1717, 0.2667, 0.2095], ["C", "2i", 0.196, 0.9876, 0.2801], ["C", "2i", 0.268, 0.1911, 0.2597], ["C", "2i", 0.3525, 0.3138, 0.0038], ["C", "2i", 0.4074, 0.4076, 0.9543], ["C", "2i", 0.4376, 0.324, 0.2892], ["C", "2i", 0.4455, 0.4042, 0.0484], ["H", "2i", 0.0386, 0.2883, 0.7362], ["H", "2i", 0.071, 0.8147, 0.8575], ["H", "2i", 0.2255, 0.4231, 0.1922], ["H", "2i", 0.2661, 0.9248, 0.3189], ["N", "2i", 0.0644, 0.061, 0.7991], ["N", "2i", 0.4247, 0.5629, 0.6884], ["I", "2i", 0.2215, 0.2985, 0.602], ["I", "2i", 0.2798, 0.2701, 0.8861], ["F", "2i", 0.1254, 0.135, 0.3996], ["F", "2i", 0.2059, 0.1355, 0.0096], ["F", "2i", 0.308, 0.3523, 0.4782], ["F", "2i", 0.3889, 0.3047, 0.0949]], "relaxed_in": "r²SCAN+rVV10", "starting_structure": "a measured one from the Crystallography Open Database"}, "values": {"sites": {"C1": {"Vzz_1e21_V_per_m2": 3.22, "asymmetry": 0.64}, "C2": {"Vzz_1e21_V_per_m2": 3.07, "asymmetry": 0.63}, "C3": {"Vzz_1e21_V_per_m2": 3.99, "asymmetry": 0.54}, "C4": {"Vzz_1e21_V_per_m2": -1.61, "asymmetry": 0.8}, "C5": {"Vzz_1e21_V_per_m2": 3.88, "asymmetry": 0.56}, "C6": {"Vzz_1e21_V_per_m2": 3.03, "asymmetry": 0.25}, "C7": {"Vzz_1e21_V_per_m2": 3.2, "asymmetry": 0.29}, "C8": {"Vzz_1e21_V_per_m2": -2.48, "asymmetry": 0.51}, "C9": {"Vzz_1e21_V_per_m2": 3.89, "asymmetry": 0.58}, "C10": {"Vzz_1e21_V_per_m2": -1.51, "asymmetry": 0.44}, "C11": {"Vzz_1e21_V_per_m2": -3.59, "asymmetry": 0.06}, "C12": {"Vzz_1e21_V_per_m2": 4.11, "asymmetry": 0.53}, "H1": {"Vzz_1e21_V_per_m2": 2.77, "asymmetry": 0.07, "isotope": "2H", "quadrupole_coupling_size_MHz": 0.191, "highest_NQR_line_MHz": 0.146}, "H2": {"Vzz_1e21_V_per_m2": 2.79, "asymmetry": 0.07, "isotope": "2H", "quadrupole_coupling_size_MHz": 0.193, "highest_NQR_line_MHz": 0.148}, "H3": {"Vzz_1e21_V_per_m2": 2.82, "asymmetry": 0.06, "isotope": "2H", "quadrupole_coupling_size_MHz": 0.195, "highest_NQR_line_MHz": 0.149}, "H4": {"Vzz_1e21_V_per_m2": 2.82, "asymmetry": 0.06, "isotope": "2H", "quadrupole_coupling_size_MHz": 0.195, "highest_NQR_line_MHz": 0.149}, "N1": {"Vzz_1e21_V_per_m2": -9.28, "asymmetry": 0.37, "isotope": "14N", "quadrupole_coupling_size_MHz": 4.59, "highest_NQR_line_MHz": 3.86}, "N2": {"Vzz_1e21_V_per_m2": -7.96, "asymmetry": 0.02, "isotope": "14N", "quadrupole_coupling_size_MHz": 3.94, "highest_NQR_line_MHz": 2.97}, "I1": {"Vzz_1e21_V_per_m2": 128, "asymmetry": 0.08, "Vzz_axis": "towards a neighbouring C", "isotope": "127I", "quadrupole_coupling_size_MHz": 2136, "highest_NQR_line_MHz": 640}, "I2": {"Vzz_1e21_V_per_m2": 130, "asymmetry": 0.07, "Vzz_axis": "towards a neighbouring C", "isotope": "127I", "quadrupole_coupling_size_MHz": 2162, "highest_NQR_line_MHz": 648}, "F1": {"Vzz_1e21_V_per_m2": 28.6, "asymmetry": 0.14}, "F2": {"Vzz_1e21_V_per_m2": 28.4, "asymmetry": 0.15}, "F3": {"Vzz_1e21_V_per_m2": 28.5, "asymmetry": 0.16}, "F4": {"Vzz_1e21_V_per_m2": 28.2, "asymmetry": 0.15}}}, "ground_state": {"method": "r²SCAN+rVV10", "program": "dft", "energy_above_hull_meV_per_atom": 383, "magnetic_order": "none"}, "notes_on_the_results": {"notes": ["By Löwdin's projections, I1's p orbital along the axis of Vzz holds 0.99 electrons, and the two across it 1.93 each on average; I2's p orbital along the axis of Vzz holds 0.99 electrons, and the two across it 1.94 each on average. These counts move charge from anions to cations, so they compare only between sites with like neighbours, and to about 0.03 electron. In our tests such counts followed large changes of a gradient, but not always those of about 10%.", "Where the asymmetry is near 1, Vzz's sign and axis say little.", "The remaining notes are on the crystal's structure and ground state.", "Its volume ends 6% smaller than in the measured structure from which it began. The calculation leaves out thermal and zero-point expansion."]}, "run_times": {"this_property": ["r²SCAN+rVV10 single point with electric field gradients (48 atoms, 60 k-points): 44 s on 16 vCPUs (Intel Xeon).", "r²SCAN+rVV10 single point (48 atoms, 60 k-points): 72 s on 16 vCPUs (Intel Xeon).", "Together these used 31 vCPU-minutes."]}}